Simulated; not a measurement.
{"formula": "NiPt", "space_group": "P4/mmm", "property": "magnetic ground state among collinear orders", "method": {"name": "r²SCAN", "program": "dft", "known_error": "On metals of V to Ni other than oxides and halides in our tests, it told rightly whether a magnet has a net moment or is an antiferromagnet in 82 of 96, made strong magnets' net moments 14% too large on average, and gave moments to 13 of 22 that have no magnetic order. Its competing phases and elements may have used any of our builds. Put on one zero, their energies agreed within 0.13 meV per atom in nine of ten, but about one magnetic run in fifty ended in another state."}, "notes": ["The moments are spins alone, and a site's is that within a sphere whose radius is about 0.4 of its atom's shortest bond.", "The values with spin–orbit coupling rest on a further run, with no atom moved and the spins started along c. All the others leave it out.", "Moments that are too large can reverse the polarisation's sign, as they do in iron.", "In our tests r²SCAN made most magnetic metals' net moments too large, a few by over half. A weak moment can be several times too large, and even a large one may not be real."], "caution": "Some of these results are doubtful; see the notes after them.", "structure": {"cell": {"a": 2.71, "c": 3.572}, "sites": [["Ni", "1a", 0, 0, 0], ["Pt", "1d", 0.5, 0.5, 0.5]], "relaxed_in": "r²SCAN", "starting_structure": "a calculated one from the Alexandria database"}, "values": {"magnetic_order": "ferromagnetic", "kind_of_order_is_decided_in_this_method": false, "net_moment_μB_per_formula_unit": 1.29, "magnetisation_T": 0.57, "site_moments_μB": {"Ni": 0.97, "Pt": 0.4}, "spin_polarisation_at_fermi_level_percent": -61, "with_spin_orbit": {"sizes_of_spin_moments_μB": {"Ni": 0.93, "Pt": 0.38}, "net_spin_moment_μB_per_formula_unit": 1.23}, "without_it_on_the_same_k_points": {"sizes_of_spin_moments_μB": {"Ni": 0.96, "Pt": 0.39}, "net_spin_moment_μB_per_formula_unit": 1.27}, "list_of_orders_from_another_structure_or_filling": [{"order": "spins opposed in 1/3 of the Ni–Ni pairs at 2.97 Å and 2/3 at 4.20 Å (no moment on Pt)", "energy_meV_per_magnetic_atom": -1.4}, {"order": "parallel spins", "energy_meV_per_magnetic_atom": 0}, {"order": "spins opposed in 1/3 of the Ni–Ni pairs at 2.97 Å and half at 4.20 Å (0.1 μB on Pt)", "energy_meV_per_magnetic_atom": 9.9}]}, "measured": ["Measurements find no magnetic order, at 1.5 and 4.2 K, by magnetisation in high fields (Gillespie et al., AIP Conference Proceedings, 1972).", "Measured on Ni0.5Pt0.5 (alloy, Fm-3m): ordered moment 0.28 μB (for Ni, magnetic diffuse neutron scattering).", "Measured on Ni0.5Pt0.5 (alloy, Fm-3m): ordered moment 0.17 μB (for Pt, magnetic diffuse neutron scattering).", "Measured on NiPt (disordered, Fm-3m): saturation moment per atom 0.25 μB (disordered, vibrating sample magnetometer).", "Measured on Ni0.5Pt0.5 (alloy, Fm-3m): saturation moment per atom 0.22 μB (average moment per atom)."], "ground_state": {"method": "r²SCAN", "program": "dft", "energy_above_hull_meV_per_atom": 0}, "notes_on_the_results": {"notes": ["By their coarse meshes of k-points, the list's energies can be several meV off.", "The runs in the list of orders had another structure, spin state or filling of the orbitals than the ground state, so their energies don't measure the coupling of its spins.", "The polarisation is averaged over about 0.1 eV, and is negative since it favours the minority spin.", "The crystal's relaxation began in space group Pm-3m with 2 atoms in the primitive cell, and didn't keep that symmetry.", "Learned potentials relaxed some other structures of this formula and put them higher, and DFT didn't calculate them, so one may still be lower.", "The magnetic order is undecided, since an order that lay near or below parallel spins in rougher runs has no final run on this structure. The values are for the lowest that has one.", "This is the lowest state found from 11 collinear starts. The list's distances and energies, per Ni, are from rougher runs with fewer k-points, on the structure to which parallel spins first relaxed. With the two compared states relaxed and with the full k-points, the best other state (spins opposed in 2/3 of the Ni–Ni pairs at 2.97 Å and 2/3 at 4.20 Å) lies 67 meV per Ni higher. The list leaves out further states, from +22 up.", "Parallel spins gain 185 meV per Ni by a distortion that changes the crystal's symmetry, to which an opposed order led.", "Another order, which lay 1.4 meV per Ni below parallel spins in the rougher runs, has no final run on this state's structure. So their lead may be smaller."]}}